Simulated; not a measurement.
{"formula": "Cs2BaZn3F12", "space_group": "R-3m", "property": "electric field gradients and quadrupole couplings", "method": {"name": "r²SCAN", "program": "dft", "known_error": "In our tests on 74 crystals, none a known magnet or with a U, 83 quadrupole couplings lay typically 10% from the measured ones, but small ones can be far off, and in four salts with nearly degenerate d orbitals Fe's Mössbauer splittings were mostly 1.6 to 3 times too large."}, "notes": ["The gradients are for atoms at rest. Vzz is the tensor's principal value of largest size. A coupling is the size of eQVzz/h, for the isotope's tabulated quadrupole moment Q (Stone, IAEA, INDC(NDS)-0833, 2021). A site's number counts its element's sites in the structure's order.", "The gradients are those of the magnetic state, whose order, uneven filling of the orbitals or slight distortion can give a site a gradient or an asymmetry that the structure's symmetry forbids. Where it makes a site's atoms differ, the largest is given. An NQR line leaves out the hyperfine field of that order, which would split it.", "The remaining notes are on the crystal's structure and ground state.", "Without a U, r²SCAN can turn an insulating oxide or halide with moments into a metal.", "r²SCAN can give a metal moments that are too large, or that the real one lacks, and can choose the wrong order."], "caution": "Some of these results are doubtful; see the notes after them.", "structure": {"cell": {"a": 7.602, "c": 17.664}, "sites": [["Cs", "6c", 0, 0, 0.393], ["Ba", "3a", 0, 0, 0], ["Zn", "9d", 0.5, 0, 0.5], ["F", "18h", 0.124, 0.876, 0.1486], ["F", "18h", 0.1482, 0.8518, 0.728]], "relaxed_in": "r²SCAN", "starting_structure": "a calculated one from the Alexandria database"}, "values": {"sites": {"Cs": {"Vzz_1e21_V_per_m2": -3.97, "asymmetry": 0.0, "isotope": "133Cs", "quadrupole_coupling_size_MHz": 0.329, "highest_NQR_line_MHz": 0.071}, "Ba": {"Vzz_1e21_V_per_m2": 8.0, "asymmetry": 0.0, "isotope": "137Ba", "quadrupole_coupling_size_MHz": 45.7, "highest_NQR_line_MHz": 22.8}, "Zn": {"Vzz_1e21_V_per_m2": 2.26, "asymmetry": 0.81, "Vzz_axis": "towards a neighbouring F", "isotope": "67Zn", "quadrupole_coupling_size_MHz": 6.68, "highest_NQR_line_MHz": 1.82}, "F1": {"Vzz_1e21_V_per_m2": 12.9, "asymmetry": 0.09}, "F2": {"Vzz_1e21_V_per_m2": 13.9, "asymmetry": 0.04}}}, "ground_state": {"method": "r²SCAN", "program": "dft", "energy_above_hull_meV_per_atom": 13, "magnetic_order": "ferromagnetic", "kind_of_order_is_decided_in_this_method": false}, "notes_on_the_results": {"notes": ["At Zn, a coarser mesh of k-points changes the gradient by 9%.", "At Cs, Ba, F1 and F2, a coarser mesh of k-points may change the gradient by up to a quarter, or by 0.04 × 10²¹ V/m² where it is small.", "Where the asymmetry is near 1, Vzz's sign and axis say little.", "The remaining notes are on the crystal's structure and ground state.", "The magnetic order is undecided, since the lowest states are too close to rank with confidence.", "The ground state's Fermi level lies about 0.3 eV below a gap of about 6.1 eV, with 2 holes between them for every 18 atoms."]}, "run_times": {"this_property": ["r²SCAN single point with electric field gradients, 2 runs (18 atoms, spin-polarised): 40 s (7×7×7 k-mesh) and 43 s (9×9×9 k-mesh) on 16 vCPUs."]}}